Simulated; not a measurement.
{"formula": "Sr2MgAg4Sn3", "space_group": "P-4m2", "property": "plasma frequency and Fermi velocity", "method": {"name": "r²SCAN", "program": "The DFT code and BoltzTraP2 26.3.1", "known_error": "In our tests on 28 metals, its plasma frequencies missed the measured ones by 13% in the median and were mostly too high, most of all in the magnets Fe and FeSn, at 1.7 and 2.6 times the measured."}, "notes": ["BoltzTraP2 interpolated the bands from 544 irreducible k-points. The sums over the Fermi surface are at 300 K, without spin–orbit coupling. The plasma frequency is Drude's, unscreened. All electrons are taken to have one mean free path λ, which isn't calculated. Correlations that make electrons heavier are left out."], "structure": {"cell": {"a": 4.66, "c": 11.578}, "sites": [["Sr", "2g", 0, 0.5, 0.2616], ["Mg", "1a", 0, 0, 0], ["Ag", "1c", 0.5, 0.5, 0.5], ["Ag", "1d", 0, 0, 0.5], ["Ag", "2g", 0, 0.5, 0.8673], ["Sn", "1b", 0.5, 0.5, 0], ["Sn", "2g", 0, 0.5, 0.6336]], "relaxed_in": "r²SCAN", "starting_structure": "a calculated one from the Alexandria database"}, "values": {"plasma_frequency_eV": 4.43, "rms_fermi_velocity_1e5_m_per_s": 6.58, "resistivity_times_mean_free_path_1e-16_ohm_m2": 17.9, "lowest_plasma_frequency_eV": 4.09, "highest_plasma_frequency_eV": 4.59, "resistivity_times_mean_free_path_along_best_axis_1e-16_ohm_m2": 16.4, "resistivity_times_mean_free_path_along_worst_axis_1e-16_ohm_m2": 21.7}, "ground_state": {"method": "r²SCAN", "program": "dft", "energy_above_hull_meV_per_atom": 42, "magnetic_order": "none"}, "notes_on_the_results": {"notes": ["The plasma frequency is 4.59 eV in the ab plane and 4.09 along c, with a root mean square of 4.43. On their own k-mesh, these sums have 0.44 states per eV and atom at the Fermi level.", "The resistivity times λ is 16.4 × 10⁻¹⁶ Ω m² in the ab plane and 21.7 along c, with a harmonic mean of 17.9."]}, "run_times": {"this_property": ["r²SCAN single point with band energies (10 atoms, 196 k-points, bands at 40 k-points): 31 s on 4 vCPUs (AMD EPYC).", "r²SCAN single point with band energies, 6 runs (10 atoms, 196 k-points): from 15 s (bands at 216 k-points) to 49 s (bands at 320 k-points) on 16 vCPUs (AMD EPYC), summing to 3.2 min.", "BoltzTraP2, band interpolation and Boltzmann transport, 4 runs (10 atoms, 6 bands): from 4 s (40 irreducible k-points) to 6 s (544 irreducible k-points) on 4 vCPUs (AMD EPYC), summing to 20 s.", "Together these used 55 vCPU-minutes."]}}